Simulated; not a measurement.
{"formula": "Mg6NiIn2", "space_group": "P-62m", "property": "optical response and colour of a metal", "method": {"name": "r²SCAN", "program": "dft", "known_error": "In our tests on 21 metals, its reflectance near 633 nm missed the measured one by 4 percentage points in the median, but by 19 to 28 in copper, TiN and AuAl₂, and in an earlier test by 38 in VN."}, "notes": ["The spectrum is that of independent particles, without local fields or spin–orbit coupling. The free electrons' damping isn't calculated, but taken as 0.1 eV. The transitions between bands are smeared by 0.1 eV, and their lifetimes, which would smooth peaks and dips, are left out.", "A reflectance is a flat surface's at normal incidence, and the colour is that of its mirror reflection in daylight. They and ε are means over polarisations. The film is free-standing and has that mean ε, and the sunlight is AM1.5G. The sphere is far smaller than the wavelength, and a value for a range is a mean over photon energy.", "The lowest plasmon is taken as the first energy at which ε₁ rises through zero with an ε₂ under 2, or under 5 if that zero is sharp. The strongest peak of energy loss can lie far higher. Over 8 eV ε₁ often grazes zero, so the plasmon can be many eV wide, and another zero could have counted. Its energy hasn't been tested against measurement."], "values": {"unscreened_plasma_energy_of_free_electrons_eV": 5.32, "least_unscreened_plasma_energy_over_polarisations_eV": 5.1, "polarisation_of_plasmon_and_onset": "along c", "lowest_plasmon_eV": 11.58, "interband_onset_eV": null, "reflectance_percent": {"450 nm": 78, "550 nm": 75, "633 nm": 74, "650 nm": 74}, "permittivity_at_633_nm": {"ε1": -20, "ε2": 30}, "interband_ε2": {"0.5 eV": 100, "0.75 eV": 84, "1 eV": 44, "1.25 eV": 26, "1.5 eV": 41, "2 eV": 28, "3 eV": 9.0, "5 eV": 1.9}, "plasmonic_quality_−ε1/ε2_at_633_nm": 0.66, "colour_CIELAB": {"L*": 89, "a*": 0, "b*": -2, "C*": 2}, "sunlight_absorbed_by_an_opaque_piece_percent": 25, "daylight_through_a_10_nm_film_percent": 14, "width_of_hyperbolic_range_eV": 0.0, "absorption_of_a_small_sphere_in_water_um2_per_um3": {"400 to 700 nm": 8.8, "700 to 1350 nm": 3.0}, "mean_interband_ε2_from_800_to_2500_nm": 55}, "structure": {"cell": {"a": 8.002, "c": 3.343}, "sites": [["Mg", "3f", 0.3631, 0, 0], ["Mg", "3g", 0.7521, 0, 0.5], ["Ni", "1a", 0, 0, 0], ["In", "2d", "1/3", "2/3", 0.5]], "relaxed_in": "r²SCAN", "starting_structure": "a calculated one from the Alexandria database"}, "ground_state": {"method": "r²SCAN", "program": "dft", "energy_above_hull_meV_per_atom": 6, "magnetic_order": "none"}, "notes_on_the_results": {"notes": ["The free electrons' plasma energy is 5.32 eV (5.1 across c and 5.7 along c). The plasmon is given for light polarised along c, where the crystal conducts best. With the transitions between bands, the lowest plasmon lies at 11.58 eV, where that polarisation's ε₁ rises through zero and ε₂, with the free electrons' part, is 0.24.", "Up to 8 eV, the mean ε₂ of the transitions between bands has a local peak of 44 at 1.6 eV. For light polarised along c, the ε₂ of the transitions between bands is already over 1 at 0.3 eV, the lowest energy that is looked at, so no onset is given. A clear window, in which it stays under 1 just above the plasmon, is looked for only where the plasmon lies under 5 eV.", "At 633 nm, depending on the polarisation, it reflects 73% across c and 77% along c, a contrast of 5 points by the unrounded values.", "The absorption of a small sphere of it in water has no strong, clear peak between 0.5 and 5 eV, but rises to 180 μm² per μm³ by 5 eV. The sphere's plasmon needs ε₁ near −3.5 and a small ε₂.", "From 1.22 eV to 1.56 eV, ε₁ is negative for one polarisation and positive for another. But to count as hyperbolic it has to be larger in size than ε₂ in both, and no such range is 0.05 eV wide. Within that stretch it comes nearest at 1.40 eV, where ε is 13 + 38i across c and −41 + 25i along c."]}, "run_times": {"this_property": ["r²SCAN single point with independent-particle optics (9 atoms, 468 k-points, 114 bands, k·p interpolation between the k-points): 1.8 min on 4 vCPUs (AMD EPYC)."]}}